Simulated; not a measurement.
{"formula": "Hg2GeO4", "space_group": "Fddd", "property": "point defect", "of": {"defect": "Sb on Ge's site"}, "method": {"name": "r²SCAN+rVV10 supercell at one k-point, searched from several starting structures in PBEsol, relaxed in VASP, given its energies by single points in our DFT code, corrected for its size, and set against HSE06's band edges", "program": "VASP 6.6.1 for the supercells' structures, with our DFT code for their energies, our DFT code for the band edges and the permittivity, and pydefect 0.10.1 for the correction", "known_error": "Twenty donors' levels were 0.15 eV from measured ones on average, but the seven deeper than 0.1 eV were 0.4 off and the worst 1.4; formation energies were 0.5 eV off for Schottky and Frenkel pairs, nearly all in halides, and a like calculation of neutral oxygen vacancies was 0.8 eV off. All those tests but the oxygen vacancies' had VASP's energies for the supercells, and not our DFT code's. The cells weren't relaxed again in our DFT code, which would usually change the energies only slightly."}, "notes": ["Charges from +1 to −1 were calculated, in a supercell of 56 atoms whose images lie 10.2 Å apart. There, at one mean-value k-point, away from Γ, VASP relaxed eleven defect structures with PBEsol, and then, with r²SCAN+rVV10, the best at each charge that the defect held. A relaxation stops, often at its first step in the second functional, once it is predicted to gain under 4 meV more in the first or 8 meV in the second, and that gain is counted. One that runs out of steps may have up to 50 meV left. The size correction (after Kumagai and Oba) uses a static permittivity of 8.8 to 14.6 by axis.", "Only the nearest neighbours are listed, so longer bonds may be left out.", "The remaining notes are on the crystal's structure and ground state.", "The gap in r²SCAN+rVV10 is typically 20 to 30% too narrow, by our tests."], "caution": "Some of these results are doubtful; see the notes after them.", "values": {"host_band_gap_eV": 2.29, "stable_charges": [1, 0], "transition_levels": [{"charges": "+1/0", "above_valence_band_eV": 2.24, "below_conduction_band_eV": 0.04, "kind": "shallow donor"}], "formation_energy_with_fermi_level_at_valence_band_top_eV": {"+1": -0.41, "0": 1.83}, "formation_energy_with_fermi_level_in_mid_gap_eV": 0.74, "growth_for_these_energies": {"chemical_potentials_from_elements_at_0_K_eV": {"Sb": -3.77, "Ge": -3.93}, "in_equilibrium_with": ["the phases into which the crystal would decompose, in its place", "solid GeO₂ from the Materials Project", "solid HgO from the Materials Project", "solid Hg₆Ge₂O₇ (structure by analogy)", "solid Hg₂Sb₂O₇ from the Materials Project"]}}, "structure": {"origin_choice": 2, "cell": {"a": 6.639, "b": 10.483, "c": 11.529}, "sites": [["Hg", "16f", 0.125, 0.4512, 0.125], ["Ge", "8a", 0.125, 0.125, 0.125], ["O", "32h", 0.0187, 0.268, 0.4584]], "relaxed_in": "r²SCAN+rVV10", "starting_structure": "a measured one from the Crystallography Open Database"}, "ground_state": {"method": "r²SCAN+rVV10", "program": "our DFT code", "energy_above_hull_meV_per_atom": 18, "magnetic_order": "none"}, "notes_on_the_results": {"notes": ["Aligned by the mean electrostatic potential, HSE06's valence-band top lies 0.64 eV below r²SCAN+rVV10's, and its conduction-band bottom 0.28 eV above r²SCAN+rVV10's, whose gap is 1.37 eV with the supercell's settings. These values leave out spin–orbit coupling, which hardly changes the ground state's gap. Unless it is said below, a deep level stays put while those edges move, so its depth changes by that edge's shift.", "The formation energies and levels are from single points in our DFT code with r²SCAN+rVV10, at the same k-point, on the structures that VASP relaxed: the perfect cell's and the defect's at charges of +1, 0 and −1. The elements' energies are our DFT code's too, as the chemical potentials are. The structures, the spins, the orbitals that decide which states count and the band masses are VASP's. So are r²SCAN's own gap and band edges above.", "The level (+1/0) is shallow: no deeper state of its electron was found by a search that began in PBEsol, and a hydrogen-like model with a calculated band mass of 0.4 free-electron masses binds it by roughly 0.045 eV.", "At a charge of +1, it has 4 O at 1.89 Å, where Ge had 4 O at 1.76 Å.", "By these energies the crystal can't form from O₂ at 1000 K and 1 bar (−1.10 eV for O), so, of the growths that its competing phases allow, the one that needs the least of that gas is taken, whether or not it is the best. These energies put the crystal 18 meV per atom above its competing phases of other formulas, which is within the functional's error, so it is taken as level with them, which narrows the chemical potentials' range or fixes them.", "With the Fermi level at the valence-band top, the formation energy is 5.16 eV at a charge of −1. By these runs that charge is never stable, and in a larger cell the defect may not keep it.", "With the Fermi level less than 0.41 eV above the valence-band top its energy is below zero, so it would form until it had pushed the Fermi level back.", "The remaining notes are on the crystal's structure and ground state.", "Learned potentials relaxed some other structures of this formula and put them higher, and DFT didn't calculate them, so one may still be lower."]}, "run_times": {"this_property": ["Our DFT code, r²SCAN single point, 2 runs (14 atoms): 8 s (45 k-points) and 15 s (6×6×6 k-mesh) on 4 vCPUs (AMD EPYC).", "Our DFT code, r²SCAN single point with band energies, 3 runs (14 atoms): from 8 s (45 k-points, bands at 12 k-points) to 14 s (45 k-points, bands at 58 k-points) on 4 vCPUs (AMD EPYC), summing to 33 s.", "Our DFT code, HSE06 single point with band energies (14 atoms, 105 k-points, bands at 3 k-points): 2.0 min on 16 vCPUs (AMD EPYC).", "Our DFT code, r²SCAN DFPT Γ-point phonons, permittivity and Born charges with their ground state (14 atoms, 5×5×5 k-mesh, further k-points of its own for the field's response): 86 s on 16 vCPUs (AMD EPYC).", "pydefect, finite-size charge corrections, 11 runs: 1 to 3 s each on 4 vCPUs (AMD EPYC), summing to 21 s.", "Our DFT code, r²SCAN+rVV10 single point, 4 runs (56 atoms, 1 k-point): from 25 s (charged cell) to 58 s (spin-polarised) on 4 vCPUs (Intel Xeon), summing to 3.0 min.", "Our DFT code, r²SCAN+rVV10 single point with band energies (14 atoms, 105 k-points, bands at 4 k-points): 27 s on 4 vCPUs (Intel Xeon).", "Its runs, timed or not, include those on the perfect crystal, and any on an element, but not those behind its hull of competing phases."]}}